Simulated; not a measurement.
{"formula": "Sr3AgZn", "space_group": "P2_1/m", "property": "electric field gradients and quadrupole couplings", "method": {"name": "r²SCAN", "program": "dft", "known_error": "In our tests on 74 crystals, 83 quadrupole couplings of various elements lay typically 10% from the measured ones, and within 25% four times in five, though small ones can be far off."}, "notes": ["The gradients are for atoms at rest. Vzz is the tensor's principal value of largest size. A coupling is the size of eQVzz/h, for the isotope's tabulated quadrupole moment Q (Stone, IAEA, INDC(NDS)-0833, 2021). A site's number counts its element's sites in the structure's order."], "caution": "Some of these results are doubtful; see the notes after them.", "structure": {"cell": {"a": 8.921, "b": 4.519, "c": 9.391, "beta": 110.35}, "sites": [["Sr", "2e", 0.0942, 0.25, 0.23], ["Sr", "2e", 0.3079, 0.25, 0.9272], ["Sr", "2e", 0.6398, 0.25, 0.4069], ["Ag", "2e", 0.6319, 0.25, 0.7979], ["Zn", "2e", 0.0434, 0.25, 0.5627]], "relaxed_in": "r²SCAN", "starting_structure": "a calculated one from the Alexandria database"}, "values": {"sites": {"Sr1": {"Vzz_1e21_V_per_m2": 3.39, "asymmetry": 0.19, "isotope": "87Sr", "quadrupole_coupling_size_MHz": 25.0, "highest_NQR_line_MHz": 4.16}, "Sr2": {"Vzz_1e21_V_per_m2": 2.51, "asymmetry": 0.42, "isotope": "87Sr", "quadrupole_coupling_size_MHz": 18.5, "highest_NQR_line_MHz": 3.04}, "Sr3": {"Vzz_1e21_V_per_m2": 3.93, "asymmetry": 0.94, "isotope": "87Sr", "quadrupole_coupling_size_MHz": 29.0, "highest_NQR_line_MHz": 4.46}, "Ag": {"Vzz_1e21_V_per_m2": 2.82, "asymmetry": 0.72}, "Zn": {"Vzz_1e21_V_per_m2": -3.42, "asymmetry": 0.19, "Vzz_axis": "along b", "isotope": "67Zn", "quadrupole_coupling_size_MHz": 10.1, "highest_NQR_line_MHz": 3.0}}}, "ground_state": {"method": "r²SCAN", "program": "dft", "energy_above_hull_meV_per_atom": 19, "magnetic_order": "none"}, "notes_on_the_results": {"notes": ["At Sr1, Sr2, Sr3 and Ag, a coarser mesh of k-points may change the gradient by up to a quarter, or by 0.04 × 10²¹ V/m² where it is small.", "Where the asymmetry is near 1, Vzz's sign and axis say little."]}, "run_times": {"this_property": ["r²SCAN single point with electric field gradients, 2 runs (10 atoms): 26 s (504 k-points) and 45 s (1,134 k-points) on 16 vCPUs (AMD EPYC)."]}}